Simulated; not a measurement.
{"film": "TaN", "face": "ε-TaN(10-11)", "precursor": "TaF5", "co_reactants": ["NH3", "H2"], "about": "A calculated cycle of thermal atomic layer deposition (ALD), in growth on one face of the film itself, so it says nothing of nucleation on another material. Its values are calculated, and use a measurement only where they say so. The precursor and the process may never have been tried, and volatility wasn't calculated. * marks an adsorbed species, (g) a gas and (s) a solid. Formulas show which atoms are joined, and no multiple bonds.", "caveat": "In rev-vdW-DF2's tests of this slab with Cl, CO and an adatom, a finer k-mesh than the energies' moved an energy of adsorption by up to 0.02 eV (0.7%), a wider cell (where the site was the same) by 0.006 eV (0.3%), and more held layers by 0.03 eV (1.1%), where the percentages are of those energies' mean size. Vibrations are taken on a rigid slab, so by the reduced mass the stretch of a bond to one of its N, other than H's, can be a quarter or more too low. The film is taken to be this form of the crystal, though it may grow in another, or be amorphous.", "series": ["Thermal ALD on ε-TaN(10-11) with NH3 and then H2, in which the metal's precursor changes", "Thermal ALD on ε-TaN(10-11) from TaF5, in which the co-reactant changes", "Thermal ALD from TaF5 and NH3 and then H2, in which the film or its face changes"], "conditions": "TaF5 at 10 Pa for 2 s, then NH3 at 100 Pa for 10 s, then H2 at 100 Pa for 10 s, each followed by 5 s in vacuum. Single TaF5 units are in equilibrium with larger molecules, which are taken to land as such units with no barrier.", "method": {"slab": "The slab was cut from the crystal at rev-vdW-DF2's lattice (a = 5.210, c = 2.913 Å), and is 9.2 Å thick, with its lowest 58% of atoms held and N outermost. In rev-vdW-DF2 it had the lowest surface energy of 12 endings with the film's own formula, of 4 low-index faces that aren't polar, each in its smallest cell.", "dft": "Plane-wave PAW DFT in our DFT code. Each adsorbed fragment and each step was calculated alone on a slab about 11 to 14 Å wide. Learned potentials proposed poses and paths, and rev-vdW-DF2 gave the structures and the adsorbates' harmonic vibrations. r²SCAN+rVV10, optB88-vdW and RPBE are single points on those. optB88-vdW is close kin to rev-vdW-DF2, so their agreement shows little. RPBE has no dispersion, and can leave a molecule unbound on those structures, which acts as a false barrier to its landing, so its kinetics means little for bulky precursors.", "network": "The steps were listed by rule: the loss of each ligand, the scissions of small fragments, chosen transfers of H and of ligands, and the ways to volatile products. A step outside that list may be faster. A metal complex or silane that any of our cycles doses is taken only in the pose in which it lands, even where a step makes it on the face. Some have a form that is lower by 0.2 to about 2 eV, so such a step can be far too slow. On a nitride the metal can also take one NH3, or a fragment of it, which may have fewer H as ligands leave. It keeps that while its other ligands leave in one assumed order. The metal and its N then join a nitride as at a kink, bare or with one adsorbed O, or in the further run with one halogen, and nitrides can grow in every run. No N bridges two adsorbed metal atoms, and the slab's own N can be bonded to, but leaves only by way of the solid. An amine or a hydrazine gives the metal N only by breaking on the face. For crowding, species with only N, H and the metal count as a co-reactant's, whichever reactant brought their N.", "rates": "Harmonic transition-state theory, on the adsorbates' own modes less a saddle's lowest, with those under 50 cm⁻¹ raised to that, and ideal gases with their full entropy. There's no tunnelling, and equivalent paths count once. Diffusion and a molecule's landing in its adsorbed state are assumed to have no barrier. An atom joins or leaves a solid, with no barrier, as a bare adatom. On a flat face a lone one usually lies well above the solid, so the last ligand may leave more easily at a real step or island. A metal atom can also do so with one of the face's O, as at a kink, and in a further run with one halogen. Either can give etching, which may or may not be real. Where DFT's layers of a compound film's own elements, or of Al or Zn, gather into islands, atoms also pass straight between those and the solids, which can speed etching as well as growth, though a step's values are a lone adatom's. Other atoms first have to leave theirs.", "simulation": "Our own mean-field rate equations, with 15 sites a nm² and nothing fitted to measurements, ran from the clean face for up to 100 cycles. Residues can go on building up for thousands, so even a growth that isn't marked as still changing may later fall, or stop. By-products never return, one with a metal, Si or B but no C or H leaves no faster than its vapour pressure in that functional allows (where it isn't also a reactant, and the calculated solids and 100 Pa of O2 can make it up; RPBE's is often many powers of ten above the others', and can give false etching), and the face keeps its structure. In a cycle, residues stay on top and block the face, and a solid that their chemical potentials favour is only noted. The precursor was also run by itself, on the steps that all its cycles on this face share, and once more with its metal's carbides, nitrides, oxides and phosphides free to grow and one atomic layer of the film within reach. Any carbon of its own can also become graphite, with no barrier, in a third such run, and in no other. In those three its own O, and its N except on a nitride, are crowded as its other fragments are. No other solid has a surface of its own, so the model can miss the growth of an oxide that ends a real window. The cycles ended sooner only where they repeated exactly, or were very slow to integrate. Any others are marked as still changing if their deposit varied by over 5% plus 0.005 atoms a nm² in the last 30, unless they swing. A swing's mean can depend on the time steps. The metal and each calculated compound of the film's two elements can grow, with no barrier to nucleation or to mixing, though a bare metal atom reaches a compound only through its pure solid, and one atomic layer of the earlier film can react in each cycle, or in the whole of a reactant's run by itself. Many windows rest on that depth. Bare foreign adatoms that are under 1e-20 a site name no solid, unless the face also holds islands of them, or bare carbon chains.", "crowding": "A fragment's binding weakens as in DFT's layers of it, or of one with the same two or more atoms other than H, and steeply beyond the densest, which a small cell can make too sharp for a large ligand. Any other, and NH3, is raised by the layer's spreading pressure times its van der Waals footprint, and if it's volatile by at most its binding. Any attraction in DFT's layers is left out, unless single atoms gather into islands. A gas with a calculated vapour pressure counts as volatile above 1e-4 Pa, a sharp switch that can itself start or stop the growth. Only this cycle's own layers lend their curves, so another cycle on this face may crowd the same fragment differently. A molecule that may lie on top of the layer takes almost no room, so one that evaporates slowly can pile up past a layer. A metal complex's saddle is raised as its reactants are, and any other by the mean of its two sides. There are no hydrogen bonds between unlike species, so NH3 and H2O are hindered too much. In 5678 of our rev-vdW-DF2 calculations of a fragment or a saddle in a layer of another, made after this rule was chosen, the mean rise was 0.52 eV, and 0.80 eV by this rule, whose mean error was 0.50 eV (77% of the rises' mean size). 40% of those layers were of O, CO, Cl or F, and 75% on pure metals. A full layer can jam, since a step's products need their whole size in it, which can give a false lack of growth. Growth can be very sensitive to those sizes: making one residue 7% smaller cut one cycle's a hundredfold, and giving fragments that differ only in H their own sizes, in place of one, moved some onsets by over 200 K, in several functionals alike. The model also assumes that H crowds only H, that bare metal atoms crowd only each other, that a co-reactant's own O, N, halogen, Si, B, Al or Zn species crowd only each other (but for O beside a halide or oxide precursor), and that all the rest crowd each other. In DFT's layers those groups do crowd each other. The assumption stands in for a real layer's defects and for reactions on top of it, so the groups' amounts can add up to more than a real face holds. One further run has a single group."}, "checks_against_measurements": ["This model missed our pass mark against published processes (70% of each outcome right, and temperatures within 50 K, better than guessing their median and 75% in order). So did an earlier version, whose cases guided its changes. It ran at its own doses, on flat faces, and is fitted to no case, but wasn't built blind to any. Growth counted, self-limited or not, at any temperature that the paper tried, unless one foreign solid stayed favoured. The figures are rev-vdW-DF2's. Its new cases are too few for a pass. Of 6 processes that grew the metal, it grew it in 3, but all of those are just old cases with one more dose. In 6 that grew an oxide or a nitride, it grew no metal, but nothing else either. For 7 precursors, its temperatures of decomposition were a mean 219 K from the published ones (42% of the absolute temperature; +162 K with its sign), or 120 K (23%; +40 K) if their carbon can become graphite, against 85 K for guessing their median. Many of the published ones are only upper bounds, and one is disputed. On the old cases, which are no test of the changes, it grew the metal in 19 of the 24 that did (RPBE in 4, and rev-vdW-DF2 in 2 if every adsorbate crowds every other), and wrongly in 3 of the 11 that didn't. It was off by 78 K (16%; +58 K) in 18 lowest reported temperatures of growth, against 47 K for guessing, and by 267 K (50%; +255 K) in 8 of decomposition, or 126 K (24%; +37 K) with graphite, against 86 K. Temperatures outside 50 to 650 °C count as those ends, and without graphite 9 of the 15 precursors didn't decompose below 650 °C. Most of the processes that grew the metal burn the ligands of Ru, Rh or Ir, and none confirms the model's growth from a chloride, or of a silicide or an aluminide.", "The model also missed our pass mark on published processes for Co, Cu, Ni, Pt, W and four nitrides, with no silicide or aluminide among them. They were listed beforehand, but the model was then changed after runs on closely related cycles, and a few weren't calculated. In rev-vdW-DF2 it grew the metal in 13 of 15 that did (7 if every adsorbate crowds every other, and 4 in RPBE), though two of those were only a Cu precursor's own decomposition. The count stayed at 13 until more of nitrogen's steps were added, which made it 14, but that came after these results had been seen, so the gain is no test. It grew the metal in just 2 of 12 more that had been set aside as poorer tests. It grew a conducting nitride in 2 of 10 that did, and only from 450 °C. Of 28 that gave an oxide, another nitride or nothing, it wrongly grew the conductor in 11 (4 with that crowding), and nothing in 14. With O₂ or O₃ as the only co-reactant, all 12 processes of Co, Cu, Ni and W really gave oxides, but it gave the metal in 7. It was off by a mean 122 K (23% of the absolute temperature; +89 K with its sign) in 11 lowest reported temperatures of growth, most of all on the nitrides, against 79 K for guessing their median. In 11 temperatures of decomposition, many only bounds and none on Cu or Ni, it was off by 264 K (51%; +264 K), or 135 K (26%; +84 K) with graphite, against 66 K. Those figures count as 650 °C the 2 that didn't grow below that, and the 7 that didn't decompose (1 with graphite).", "Against the tabulated enthalpies of 26 whole reactions of 12 precursors (halides, carbonyls and RuO₄), for each molecule of precursor, the mean absolute error was 1.57 eV (47% of the mean size) in rev-vdW-DF2, 1.59 (47%) in r²SCAN+rVV10, 1.94 (57%) in optB88-vdW and 1.76 (52%) in RPBE. Every one was too far uphill in every method, so the methods' spread doesn't show this error. VASP repeated three of them in all but RPBE, and was a further 0.05 to 0.36 eV uphill (2% to 13% of the error). In rev-vdW-DF2, 93 differences between them of over 0.3 eV (5.1 on average) were 15% off, and 95% had the right sign. So rev-vdW-DF2 missed our pass mark (0.5 eV and 15%). For 3 that burn two precursors' ligands, the mean absolute error was 5.53 eV (8.9% of the mean size) in rev-vdW-DF2, 4.46 (7.1%) in r²SCAN+rVV10, 5.67 (9.1%) in optB88-vdW and 4.88 (7.8%) in RPBE. So rev-vdW-DF2 missed our pass mark (the same).", "Against 15 barriers of small molecules on Ru, Rh, Ir and NiAl, derived from measurements (three are those of functionals that match molecular beams, one of them RPBE), the mean absolute error was 0.41 eV (46% of the mean size) in rev-vdW-DF2, 0.50 (55%) in r²SCAN+rVV10, 0.35 (39%) in optB88-vdW and 0.16 (18%) in RPBE. On average rev-vdW-DF2 put the 7 from the gas 0.56 eV (77%) too low, the 5 splittings on the surface 0.29 eV (31%) too low and the 3 recombinations 0.28 eV (22%) too high. In rev-vdW-DF2, 29 differences between them of over 0.2 eV (0.87 on average) were 58% off, and 86% had the right sign. So rev-vdW-DF2 missed our pass mark (0.2 eV and 25%, with differences under 50% off and 85% right in sign). RPBE met it. Trends between faces are barely tested. No measured case had a halogen, a precursor or a large ligand, or was on Mo or a silicide.", "Against 9 binding energies of H, O and small molecules on Ru, Rh and Ir, derived from measurements, the mean absolute error was 0.33 eV (29% of the mean size) in rev-vdW-DF2, 0.49 (43%) in r²SCAN+rVV10, 0.33 (29%) in optB88-vdW and 0.29 (25%) in RPBE. In rev-vdW-DF2, all of them were too strong. RPBE's error is mostly that of NH₃ and two alkanes, which it binds too weakly or not at all. In rev-vdW-DF2, 7 differences between them of over 0.2 eV (0.61 on average) were 25% off, and 100% had the right sign. So rev-vdW-DF2 missed our pass mark (0.2 eV and 25%, with differences under 50% off and 85% right in sign). Trends between faces are barely tested. No measured case had a halogen, a precursor or a large ligand, or was on Mo or a compound."], "this_network": {"fragments": 59, "steps": {"with a saddle": 111, "with no saddle on their lowest proposed path": 5, "with an estimated top": 14, "dropped, since a fragment of theirs falls apart by itself": 4}, "layers": 7}, "how_steps_are_given": "Each functional's list is the reaction energy and the barrier (electronic, in eV), and log10 of the rate constant per second at 200, 300 and 400 °C. All are for the bare face, and count from reactants that lie apart, so crowding changes them. A rate is the constant times each reactant's coverage, and a landing's is for one site at its dose's pressure. The bonds and the prefactor are rev-vdW-DF2's, and the prefactor goes with the electronic barrier at 300 °C. The lists of fastest steps rank only scissions, chosen transfers and desorption, and not additions or most other reverse steps, which may be faster.", "cycle": {"simulation": "rev-vdW-DF2's at 375 °C", "outcome": "self-limited growth; a dose converts or removes nearly all of the main solid within reach, so the amounts may depend on that assumed depth", "its last cycle's balance for each Ta atom, to two figures, without traces but with side reactions, which an endless supply of gas can make huge": "TaF5(g) + 3700 NH3(g) → 0.0062 Ta4N5(s) + 0.025 Ta5N6(s) + 0.85 TaN(s) + 5600 H2(g) + 1800 N2(g) + 5 HF(g)", "doubt": "For its gases to leave at 375 °C, the model's crowding has to weaken their binding: HF's by at least 1.2 eV. On a real face they may stay, or react in another way.", "route": "One closed route along that cycle's net flows, for one unit of TaN. Others run beside it, so its net reaction needn't be the balance.", "net": {"reaction": "TaF5(g) + H2(g) + NH3(g) → TaN(s) + 5 HF(g)", "electronic energy, and free energy at 200, 300 and 400 °C with each gas at 1 bar, in eV": {"rev-vdW-DF2": [3.53, 2.4, 2.16, 1.92], "r²SCAN+rVV10": [3.77, 2.64, 2.4, 2.16], "optB88-vdW": [3.83, 2.7, 2.46, 2.22], "RPBE": [4.09, 2.96, 2.72, 2.48]}, "agreement": "The functionals agree on the sign at 300 °C, where they differ by up to 0.56 eV, or 23% of its mean size."}, "doses": [{"dose": "TaF5", "sum": "TaF5(g) + N* → TaNF3* + 2 F*", "steps": [{"step": "TaF5(g) → TaF5*", "rev-vdW-DF2": [-3.34, 0.0, 3.7, 3.6, 3.6], "r²SCAN+rVV10": [-3.92, 0.0, 3.5, 3.6, 3.6], "optB88-vdW": [-3.49, 0.0, 3.7, 3.6, 3.6], "RPBE": [-2.04, 0.0, 3.7, 3.6, 3.6]}, {"step": "TaF5* → TaF4* + F*", "note": "Its lowest proposed path had no saddle. Any further barrier is the height of a pose on that path over the lowest one.", "rev-vdW-DF2": [-1.03, 0.11, 12.4, 12.7, 12.9], "r²SCAN+rVV10": [-1.05, 0.14, 12.1, 12.4, 12.7], "optB88-vdW": [-1.05, 0.11, 12.4, 12.7, 12.9], "RPBE": [-1.01, 0.02, 13.0, 13.1, 13.1], "log10_prefactor": 13.6}, {"step": "TaF4* + N* → TaNF4*", "rev-vdW-DF2": [-0.46, 0.91, 3.2, 4.9, 6.1], "r²SCAN+rVV10": [-0.46, 1.04, 1.8, 3.8, 5.1], "optB88-vdW": [-0.4, 0.95, 2.8, 4.6, 5.8], "RPBE": [-0.5, 0.95, 2.8, 4.6, 5.8], "bonds_at_the_saddle": "Ta–N 3.24 Å", "log10_prefactor": 12.9}, {"step": "TaNF4* → TaNF3* + F*", "rev-vdW-DF2": [-1.05, 0.25, 10.2, 10.6, 11.0], "r²SCAN+rVV10": [-1.07, 0.26, 10.0, 10.5, 10.9], "optB88-vdW": [-1.05, 0.24, 10.2, 10.7, 11.0], "RPBE": [-0.93, 0.26, 10.1, 10.6, 10.9], "bonds_at_the_saddle": "Ta–F 3.02 Å", "log10_prefactor": 12.8}]}, {"dose": "NH3", "sum": "NH3(g) → 3/2 H2(g) + N*", "steps": [{"step": "NH3(g) → NH3*", "rev-vdW-DF2": [-1.69, 0.0, 5.3, 5.2, 5.2], "r²SCAN+rVV10": [-1.84, 0.0, 5.3, 5.2, 5.2], "optB88-vdW": [-1.72, 0.0, 5.3, 5.2, 5.2], "RPBE": [-1.22, 0.0, 5.3, 5.2, 5.2]}, {"step": "NH3* → NH2* + H*", "rev-vdW-DF2": [-1.23, 0.82, 5.1, 6.3, 7.1], "r²SCAN+rVV10": [-1.3, 0.83, 4.9, 6.1, 7.0], "optB88-vdW": [-1.26, 0.85, 4.7, 6.0, 6.9], "RPBE": [-1.04, 0.94, 3.7, 5.2, 6.2], "bonds_at_the_saddle": "N–H 1.40 Å", "log10_prefactor": 13.4}, {"step": "NH2* → NH* + H*", "rev-vdW-DF2": [-0.64, 1.0, 4.3, 5.8, 6.9], "r²SCAN+rVV10": [-0.66, 1.03, 3.9, 5.5, 6.7], "optB88-vdW": [-0.66, 1.06, 3.6, 5.3, 6.5], "RPBE": [-0.55, 1.1, 3.2, 4.9, 6.2], "bonds_at_the_saddle": "N–H 1.44 Å", "log10_prefactor": 14.6}, {"step": "NH* → H* + N*", "rev-vdW-DF2": [-0.04, 1.58, -2.6, 0.1, 2.0], "r²SCAN+rVV10": [-0.03, 1.64, -3.1, -0.3, 1.6], "optB88-vdW": [-0.07, 1.62, -3.0, -0.2, 1.8], "RPBE": [-0.02, 1.62, -2.9, -0.2, 1.8], "bonds_at_the_saddle": "N–H 1.46 Å", "log10_prefactor": 14.1}, {"step": "2 H* → H2(g)", "times": "3/2", "note": "No minimum was found for H2*, whose pieces stand for it.", "rev-vdW-DF2": [1.92, 1.92, -4.5, -1.0, 1.4], "r²SCAN+rVV10": [2.09, 2.09, -6.3, -2.5, 0.2], "optB88-vdW": [1.9, 1.9, -4.3, -0.9, 1.6], "RPBE": [1.61, 1.61, -1.2, 1.7, 3.8], "log10_prefactor": 15.9}]}, {"dose": "H2", "sum": "TaNF3* + 5/2 H2(g) + 2 F* → TaN(s) + 5 HF(g)", "steps": [{"step": "TaNF3* → TaNF2* + F*", "rev-vdW-DF2": [-0.57, 7.7, 8.6, 9.2], "r²SCAN+rVV10": [-0.49, 0.59, 6.5, 7.6, 8.4], "optB88-vdW": [-0.55, 0.46, 7.9, 8.8, 9.4], "RPBE": [-0.68, 0.21, 10.5, 10.9, 11.2], "bonds_at_the_saddle": "Ta–F 3.06 Å", "log10_prefactor": 12.8}, {"step": "TaNF2* → TaNF* + F*", "rev-vdW-DF2": [-0.1, 0.72, 5.4, 6.7, 7.6], "r²SCAN+rVV10": [-0.1, 0.68, 5.7, 7.0, 7.9], "optB88-vdW": [-0.12, 0.7, 5.5, 6.8, 7.7], "RPBE": [-0.29, 0.57, 6.9, 8.0, 8.7], "bonds_at_the_saddle": "Ta–F 3.03 Å", "log10_prefactor": 13.0}, {"step": "TaNF* → TaN* + F*", "rev-vdW-DF2": [0.31, 0.97, 2.3, 4.1, 5.3], "r²SCAN+rVV10": [0.33, 1.01, 1.8, 3.7, 5.0], "optB88-vdW": [0.21, 0.87, 3.3, 4.9, 6.1], "RPBE": [0.31, 1.01, 1.9, 3.7, 5.1], "bonds_at_the_saddle": "Ta–F 2.76 Å", "log10_prefactor": 12.6}, {"step": "H2(g) → 2 H*", "times": "5/2", "note": "No minimum was found for H2*, whose pieces stand for it.", "rev-vdW-DF2": [-1.92, 0.0, 5.8, 5.7, 5.7], "r²SCAN+rVV10": [-2.09, 0.0, 5.8, 5.7, 5.7], "optB88-vdW": [-1.9, 0.0, 5.8, 5.7, 5.7], "RPBE": [-1.61, 0.0, 5.8, 5.7, 5.7]}, {"step": "TaN* → TaN(s), as at a kink, with no saddle by assumption", "reaction_energy_eV": {"rev-vdW-DF2": -1.39, "r²SCAN+rVV10": -1.53, "optB88-vdW": -1.29, "RPBE": -1.14}}, {"step": "F* + H* → HF(g)", "times": "5", "note": "No minimum was found for HF*, whose pieces stand for it.", "rev-vdW-DF2": [3.33, 3.33, -20.2, -13.9, -9.6], "r²SCAN+rVV10": [3.6, 3.6, -23.0, -16.3, -11.6], "optB88-vdW": [3.43, 3.43, -21.2, -14.8, -10.3], "RPBE": [2.96, 2.96, -16.2, -10.7, -6.8], "log10_prefactor": 15.4}]}]}, "competing_reactions": {"fastest_steps_of_each_reactant_and_ligand": {"TaF5*": [{"step": "TaF5* → TaF4* + F*", "values": "as above"}, {"step": "TaF5* → TaF5(g)", "rev-vdW-DF2": [3.34, 3.34, -16.6, -10.6, -6.4], "r²SCAN+rVV10": [3.92, 3.92, -22.8, -15.7, -10.8], "optB88-vdW": [3.49, 3.49, -18.2, -11.9, -7.5], "RPBE": [2.04, 2.04, -2.8, 0.8, 3.3], "log10_prefactor": 18.8}, {"step": "TaF5* + H* → TaF4* + F* + H*", "note": "Its top isn't a converged saddle, but is held where a learned potential's was. No minimum was found for HF*, whose pieces stand for it.", "rev-vdW-DF2": [-1.03, -17.4, -12.0, -8.2], "r²SCAN+rVV10": [-1.05, 3.07, -18.8, -13.1, -9.1], "optB88-vdW": [-1.05, 3.04, -18.4, -12.8, -8.9], "RPBE": [-1.01, 3.07, -18.8, -13.1, -9.1], "log10_prefactor": 13.9}], "NH3*": [{"step": "NH3* + N* → NH2* + NH*", "rev-vdW-DF2": [-1.19, 0.25, 10.9, 11.1, 11.2], "r²SCAN+rVV10": [-1.27, 0.26, 10.7, 11.0, 11.1], "optB88-vdW": [-1.19, 0.29, 10.4, 10.7, 10.9], "RPBE": [-1.02, 0.39, 9.4, 9.8, 10.2], "bonds_at_the_saddle": "N–H 1.34 Å, N–H 1.34 Å", "log10_prefactor": 13.2}, {"step": "NH3* + NH* → 2 NH2*", "rev-vdW-DF2": [-0.59, 0.72, 5.4, 6.5, 7.2], "r²SCAN+rVV10": [-0.64, 0.74, 5.2, 6.3, 7.1], "optB88-vdW": [-0.6, 0.77, 4.8, 6.0, 6.9], "RPBE": [-0.49, 0.88, 3.7, 5.1, 6.1], "bonds_at_the_saddle": "N–H 1.34 Å, H–N 1.35 Å", "log10_prefactor": 12.8}, {"step": "NH3* → NH2* + H*", "values": "as above"}, {"step": "NH3* → NH3(g)", "rev-vdW-DF2": [1.69, 1.69, -1.3, 1.6, 3.6], "r²SCAN+rVV10": [1.84, 1.84, -3.0, 0.2, 2.5], "optB88-vdW": [1.72, 1.72, -1.6, 1.3, 3.4], "RPBE": [1.22, 1.22, 3.7, 5.7, 7.1], "log10_prefactor": 16.4}]}, "the_precursor_alone": {"about": "One dose and purge of the precursor on the clean face at 400 °C, in rev-vdW-DF2's simulation.", "gases_given_off_less_taken_up_per_nm2": {"TaF5(g)": -1.3, "TaF4(g)": 0.0089}, "left_on_each_nm2": {"F*": 6.6}, "one_of_its_routes": "TaN(s) + TaF5(g) → Ta2N(s) + 5 F*", "steps": [{"step": "TaF5(g) → TaF5*", "values": "as above"}, {"step": "TaF5* → TaF4* + F*", "values": "as above"}, {"step": "TaNF4* → TaNF3* + F*", "values": "as above"}, {"step": "TaNF3* → TaNF2* + F*", "values": "as above"}, {"step": "TaNF2* → TaNF* + F*", "values": "as above"}, {"step": "TaNF* → TaN* + F*", "values": "as above"}, {"step": "TaN* → TaN(s), as at a kink, with no saddle by assumption", "values": "as above"}, {"step": "2 TaN(s) → Ta2N(s) + N*", "reaction_energy_eV": {"rev-vdW-DF2": 0.68, "r²SCAN+rVV10": 0.75, "optB88-vdW": 0.69, "RPBE": 0.36}}, {"step": "TaF4* + N* → TaNF4*", "values": "as above"}]}, "by_thermodynamics": {"about": "Each reactant's most favourable overall reaction by itself or with the film, whatever its rate, among the calculated solids and this network's gases, by rev-vdW-DF2's free energy at 300 °C.", "TaF5": "none", "NH3": {"reaction": "5 TaN(s) + NH3(g) → Ta5N6(s) + 3/2 H2(g)", "electronic energy, and free energy at 200, 300 and 400 °C with each gas at 1 bar, in eV": {"rev-vdW-DF2": [-0.01, -0.57, -0.62, -0.67], "r²SCAN+rVV10": [0.12, -0.44, -0.49, -0.54], "optB88-vdW": [-0.15, -0.71, -0.76, -0.81], "RPBE": [0.42, -0.15, -0.19, -0.25]}, "agreement": "The functionals agree on the sign at 300 °C, where they differ by up to 0.57 eV, or 111% of its mean size."}, "H2": "none"}, "decomposition_in_the_gas": {"method": "Single points in Gaussian bases in our DFT code, on PBE0-D3(BJ) structures, for the single steps that a search with the learned potential OrbMol-v2 found likeliest. Saddles have transition-state theory's rates, and bonds that break without one a ceiling, from rejoining at every collision. The rates are for 10 Pa of the vapour in 100 Pa of N2, and are forward ones alone, so less is lost where the products rejoin. Surfaces, chains and routes of several steps aren't counted, and can be far faster. Against 5 measured rates of silanes' and aluminium alkyls' eliminations at high pressure, the rates were off by a mean factor of 18.1 in ωB97M-V, 19.8 in PBE0-D3(BJ) and 86.0 in r²SCAN-D4. As free-energy barriers, in ωB97M-V, 8 differences between them of over 0.2 eV (0.68 on average) were 29% off, and 100% had the right sign. So ωB97M-V missed our pass mark (tenfold, with differences under 50% off and 85% right in sign). No transition metal's rate was checked, nor the slowing at low pressure. These rates aren't in the simulation.", "TaF5": {"fastest_at_400_°C": "TaF5 → TaF4 + F", "log10 of a ceiling on the calculated channels' forward rate per second at 200, 300 and 400 °C": {"ωB97M-V": [-45.5, -34.5, -26.7], "PBE0-D3(BJ)": [-44.6, -33.7, -26.1], "r²SCAN-D4": [-46.8, -35.5, -27.6], "ωB97M(2)": [-45.9, -34.7, -26.9], "CCSD(T)": [-46.9, -35.4, -27.5]}, "notes_on_the_results": {"doubts": ["The splitting of Ta2F10 or Ta3F15 isn't counted as decomposition. In ωB97M-V, 1.77% of the formula units in 10 Pa are single TaF5 at 100 °C, and 100% at 400 °C. The total lacks their reactions with each other, and the oligomers' own channels."]}}, "NH3": {"fastest_at_400_°C": "NH3 → NH2 + H", "log10 of a ceiling on the calculated channels' forward rate per second at 200, 300 and 400 °C": {"ωB97M-V": [-38.2, -29.6, -23.6], "PBE0-D3(BJ)": [-36.8, -28.6, -22.7], "r²SCAN-D4": [-36.3, -28.1, -22.3], "ωB97M(2)": [-38.4, -29.8, -23.8], "CCSD(T)": [-37.9, -29.4, -23.5]}}, "H2": {"fastest_at_400_°C": "H2 → 2 H", "log10 of a ceiling on the calculated channels' forward rate per second at 200, 300 and 400 °C": {"ωB97M-V": [-39.8, -31.6, -25.8], "PBE0-D3(BJ)": [-38.0, -30.1, -24.5], "r²SCAN-D4": [-39.4, -31.3, -25.6], "ωB97M(2)": [-39.8, -31.6, -25.8], "CCSD(T)": [-40.2, -31.9, -26.1]}}}}, "simulated_growth": {"about": "Simulated every 25 °C. Growth is the metal's atoms a nm² in the last cycle, and counts from 0.15. It's unlimited, as in chemical vapour deposition, if it's over 30 or if a dose of the precursor by itself still deposits over a quarter as much after 200 to 1,900 s of it, on the shared steps, which lack any traps or routes that this cycle's add. That deposit may then still be changing, by tenfold or more. What one reactant deposits otherwise is named at about that share, and etching is a net loss of the metal. Such rates assume an endless supply of gas. Self-limited growth needn't be saturated, since the cycle may clear the residues that stop a reactant by itself. A window is where growth is self-limited, the metal's share of the deposit is within 9 at.% of the film's, the precursor doesn't go on depositing with its residues, and no foreign solid is named. One is named only if it's favoured at the end of every dose (in unlimited growth, of the precursor's), among the elements and the incomplete set of compounds, nearly all binary, that were calculated. The face also has to hold over one atom a nm² of each of its foreign elements, even if only in whole ligands, so a solid may be favoured within a window too. Of several, the one that gains most for each of its atoms is named, though another may be more stable. Where the cycles swing, and no solid passes that test in all of them, one that passes it in over half of them is named. All four functionals put every checked deposition from a halide, a carbonyl or RuO4 too far uphill, by about half of its enthalpy's mean size, so a lack of growth, or etching, may be false even where they agree.", "doubt": "On a nitride the model has only some of the states through which a real cycle may run, and the metal has to lose its halogens and organic ligands before it joins the film. That can decide the outcome, so a lack of growth may be false. At 325 to 375 °C in optB88-vdW; 325 °C in RPBE the deposit has over 1.25 N for each Ta, so it's partly or wholly a higher nitride, though within 9 at.% of TaN. In rev-vdW-DF2 at 275 to 400 °C a dose converts or removes nearly all of the main solid in the one layer within reach, so with a deeper reach it might go on.", "rev-vdW-DF2": {"°C": [100, 150, 200, 250, 300, 350, 400], "Ta in a cycle": [0, 0, 0, 0.013, 0.13, 0.31, 0.41], "N in a cycle": [0, 0, 0, 0.02, 0.15, 0.32, 0.42], "Ta from the precursor alone": [0, 0, 0, 0, 0.017, 0.019, 0], "at_300_°C_where_the_cycles_give_no_growth": {"left_on_each_nm2": {"N*": 3.4, "H*": 3.4, "TaNF3*": 3.1, "F*": 0.81}, "most_limiting_step": "F* + H* → HF(g), in the dose and purge of H2. Its barrier on the bare face is 3.33 eV. Made ten times faster both ways, it raises the growth a few cycles later from 0.13 to 0.39, the most of 23 tried that pile up no residue. Over the last 20 of 200 more cycles the mean growth is 0.38 with that haste, and 0.13 without."}}, "r²SCAN+rVV10": {"°C": [100, 150, 200, 250, 300, 350, 400], "Ta in a cycle": [0, 0, 0, 0, 0.011, 0.12, 0.33], "N in a cycle": [0.033, 0, 0, 0, 0.015, 0.13, 0.33], "Ta from the precursor alone": [0, 0, 0, 0, 0, 0, 0.03], "at_350_°C_where_the_cycles_give_no_growth": {"left_on_each_nm2": {"N*": 3.5, "TaNF3*": 3.2, "H*": 3.0, "F*": 0.78}, "most_limiting_step": "F* + H* → HF(g), in the dose and purge of H2. Its barrier on the bare face is 3.60 eV. Made ten times faster both ways, it raises the growth a few cycles later from 0.12 to 0.41, the most of 22 tried that pile up no residue. Over the last 20 of 200 more cycles the mean growth is 0.4 with that haste, and 0.12 without."}}, "optB88-vdW": {"°C": [100, 150, 200, 250, 300, 350, 400], "Ta in a cycle": [0, 0, 0, 0.0077, 0.067, 0.36, 0.47], "N in a cycle": [0, 0, 0, 0.013, 0.097, 0.57], "Ta from the precursor alone": [0, 0, 0, 0, 0.018, 0.0099, 0], "at_300_°C_where_the_cycles_give_no_growth": {"left_on_each_nm2": {"H*": 3.4, "TaNF3*": 3.4, "N*": 3.3, "NH*": 0.26}, "most_limiting_step": "F* + H* → HF(g), in the dose and purge of H2. Its barrier on the bare face is 3.43 eV. Made ten times faster both ways, it raises the growth a few cycles later from 0.067 to 0.3, the most of 25 tried that pile up no residue. Over the last 20 of 200 more cycles the mean growth is 0.3 with that haste, and 0.067 without."}}, "RPBE": {"°C": [100, 150, 200, 250, 300, 350, 400], "Ta in a cycle": [0, 0, 0.024, 0.25, 0.25, 0.2, 0.21], "N in a cycle": [0, 0.019, 0.041, 0.41, 0.37, 0.2, 0.21], "Ta from the precursor alone": [0, 0, 0, 0.0095, -0.0074, -0.007, -0.019], "still_changing_in_the_last_cycle": "200 °C", "at_225_°C_where_the_cycles_give_no_growth": {"left_on_each_nm2": {"NH*": 3.1, "TaNF3*": 2.7, "H*": 1.6, "TaNF2*": 0.72}, "most_limiting_step": "F* + H* → HF(g), in the dose and purge of H2. Its barrier on the bare face is 2.96 eV. Made ten times faster both ways, it raises the growth a few cycles later from 0.11 to 0.43, the most of 19 tried that pile up no residue. Over the last 20 of 200 more cycles the mean growth is 0.42 with that haste, and 0.11 without."}}, "rev-vdW-DF2, if every adsorbate crowds every other": {"50 to 325 °C": "no growth of TaN", "350 °C": "self-limited growth", "375 to 650 °C": "self-limited growth; a dose converts or removes nearly all of the main solid within reach, so the amounts may depend on that assumed depth"}, "rev-vdW-DF2, if a metal atom can join or leave the film with one halogen, as at a kink": {"50 to 175 °C": "no growth of TaN", "200 to 250 °C": "self-limited growth, off the film's composition", "275 to 625 °C": "self-limited growth; a dose converts or removes nearly all of the main solid within reach, so the amounts may depend on that assumed depth", "650 °C": "no growth of TaN; a dose converts or removes nearly all of the main solid within reach, so the amounts may depend on that assumed depth"}}, "one_simulated_cycle": {"about": "Cycle 8 of rev-vdW-DF2's simulation at 375 °C, on each nm². Only the largest amounts are given.", "doses": [{"dose": "TaF5", "gases_given_off_less_taken_up": {"TaF5(g)": -0.36, "H2(g)": 0.057, "HF(g)": 0.018}, "left_after_its_purge": {"F*": 6.6, "N*": 3.4, "TaNF3*": 0.34, "H*": 0.086}, "change_in_solids": {"TaN(s)": 0.88, "Ta5N6(s)": -0.14, "Ta4N5(s)": -0.033}}, {"dose": "NH3", "gases_given_off_less_taken_up": {"H2(g)": 2000, "NH3(g)": -1300, "N2(g)": 670, "HF(g)": 0.16}, "left_after_its_purge": {"F*": 6.6, "N*": 3.6, "TaNF3*": 0.31, "H*": 0.21}, "change_in_solids": {"TaN(s)": -6.1, "Ta5N6(s)": 1.1, "Ta4N5(s)": 0.098, "Ta3N5(s)": 0.036}}, {"dose": "H2", "gases_given_off_less_taken_up": {"H2(g)": -2.4, "HF(g)": 1.6, "NH3(g)": 1.1, "N2(g)": 0.012}, "left_after_its_purge": {"F*": 5.9, "N*": 3.6, "H*": 0.21}, "change_in_solids": {"TaN(s)": 5.5, "Ta5N6(s)": -0.97, "Ta4N5(s)": -0.063, "Ta3N5(s)": -0.028}}]}, "simulated_window_up_to_400_°C": {"rev-vdW-DF2": "325 to 400 °C", "r²SCAN+rVV10": "375 to 400 °C", "optB88-vdW": "325 to 400 °C", "RPBE": "325 to 400 °C", "agreement": "All have one, and share 375 to 400 °C.", "rev-vdW-DF2, if every adsorbate crowds every other": "350 to 400 °C", "rev-vdW-DF2, if a metal atom can join or leave the film with one halogen, as at a kink": "275 to 400 °C", "self-limited growth, without the window's other conditions": {"rev-vdW-DF2": "325 to 400 °C", "r²SCAN+rVV10": "375 to 400 °C", "optB88-vdW": "325 to 400 °C", "RPBE": "250 to 400 °C"}}}